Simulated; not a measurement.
{"formula": "Mg2MnTe3", "space_group": "Cc", "property": "surface energy and band edges", "of": {"face": "(0 1 0)", "termination": "MgMnTe2, with Mg2Te2 at 2.27 Å beneath it as cut"}, "method": {"name": "r²SCAN+rVV10 on a slab, with HSE06 for the band edges that are marked so", "program": "dft", "known_error": "Magnets with a gap are untested, and on ten faces of other crystals ionisation energies were on average 0.8 eV too low in r²SCAN and 0.4 eV off in HSE06, and up to 1.7 and 1.1 too low."}, "notes": ["The slab was started in the crystal's magnetic order, and no other was tried at the face.", "The band edges are the crystal's own, and leave out the face's states in the gap.", "The moments are sizes, for each element's outermost atoms, however deep those lie. Each is within a sphere whose radius is about 0.4 of its atom's shortest bond, so a change in that bond at the face changes the value by that alone.", "The cut breaks 3.5 Mg–Te (2.78 Å) and 3.5 Mn–Te (2.73 Å) bonds per nm², for the two new faces together.", "The slab's atoms weren't shaken in DFT, so any distortion that orders the orbitals at the face may have been missed. In our tests with a U on six faces whose ions have a choice of orbitals, shaking lowered two surface energies, by 12 and 23%.", "The slab is bare and stoichiometric. A learned potential (PET-OMat) chose its cut and starting positions, from which r²SCAN+rVV10 relaxed it, with its middle held. A reconstruction may have been missed.", "The remaining notes are on the crystal's structure and ground state.", "Without a U, the gap in r²SCAN+rVV10 of a compound with moments on an open d shell can be several times too narrow.", "With spin–orbit coupling a gap in r²SCAN+rVV10 is usually too narrow, so it needn't be nearer the real one than the gap without.", "r²SCAN+rVV10 can choose the wrong magnetic order, or give one to a crystal that really has none."], "caution": "The crystal's structure or ground state is in some doubt; see the notes after the results.", "values": {"surface_energy_J_per_m2": 0.5, "ionisation_energy_eV": 5.95, "electron_affinity_eV": 3.42, "ionisation_energy_hse06_eV": 6.26, "electron_affinity_hse06_eV": 3.04, "gap_at_face_eV": 2.4, "empty_surface_states_below_conduction_bottom_eV": 0.12, "tensile_surface_stress_averaged_over_directions_N_per_m": 0.2, "outer_atoms_move_out_from_slab_middle_A": {"Te": 0.19, "Mg": -0.5, "Mn": -0.55}, "moment_within_spheres_of_topmost_atoms_μB": {"Mn": 4.41}, "their_moment_within_spheres_in_the_crystal_μB": {"Mn": 4.38}}, "structure": {"cell": {"a": 7.832, "b": 13.558, "c": 7.817, "beta": 109.44}, "sites": [["Mg", "4a", 0, 0.0835, 0], ["Mg", "4a", -0.0004, 0.2514, 0.4998], ["Mn", "4a", 0.4997, 0.0822, 0.5], ["Te", "4a", 0.1217, 0.4197, 0.3702], ["Te", "4a", 0.1229, 0.2532, 0.8773], ["Te", "4a", 0.13, 0.0839, 0.3776]], "relaxed_in": "r²SCAN+rVV10", "starting_structure": "a calculated one from the Alexandria database", "slab": {"atoms": 72, "thickness_A": 20.3, "surface_cell": {"a": 7.82, "b": 15.0, "gamma": 80.0}}}, "ground_state": {"method": "r²SCAN+rVV10", "program": "dft", "energy_above_hull_meV_per_atom": 16, "magnetic_order": "antiferromagnetic"}, "notes_on_the_results": {"notes": ["The values leave out spin–orbit coupling, which takes the crystal's gap from 2.52 to 2.33 eV, and can move both band edges.", "Another cut of this face gives 0.48 J/m², as the mean of its two sides.", "The remaining notes are on the crystal's structure and ground state.", "The ground state's band edges weren't searched for again with spin–orbit coupling, so its gap with that may be too wide."]}, "run_times": {"this_property": ["The learned potential PET-OMat, first guess at the structure, which DFT may not use (24 atoms): 10 s on 4 vCPUs (AMD EPYC).", "The learned potential PET-OMat, screening and relaxations of candidate slabs, 5 runs: from 13 s (at most 96 atoms) to 6.9 min (at most 96 atoms, 12 faces) on 16 vCPUs, summing to 12 min.", "r²SCAN+rVV10 single point, 20 runs (spin-polarised): from 16 s (24 atoms, 24 k-points) to 10 min (48 atoms, 49 k-points, cell with vacuum) on 16 vCPUs, summing to 47 min.", "r²SCAN+rVV10 single point, 3 runs (192 atoms, 2 k-points, spin-polarised, cell with vacuum): 3.3 to 15 min each on 32 vCPUs (Intel Xeon), summing to 24 min.", "r²SCAN+rVV10 relaxation in a fixed cell, 8 runs (spin-polarised, cell with vacuum): from 69 s (24 atoms, 9 k-points, 10 steps) to 5.8 min (48 atoms, 9 k-points, 6 steps) on 16 vCPUs, summing to 24 min.", "r²SCAN+rVV10 relaxation in a fixed cell (192 atoms, 2 k-points, spin-polarised, cell with vacuum, 4 steps): 8.3 min on 32 vCPUs (Intel Xeon).", "r²SCAN+rVV10 single point with band energies, 3 runs (spin-polarised): from 21 s (24 atoms, 12 k-points, bands at 1 k-point) to 14 min (72 atoms, 6 k-points, bands at 17 k-points, cell with vacuum) on 16 vCPUs (Intel Xeon), summing to 24 min.", "r²SCAN+rVV10 single point with band energies (192 atoms, 2 k-points, bands at 10 k-points, spin-polarised, cell with vacuum): 33 min on 32 vCPUs (Intel Xeon).", "HSE06 single point with band energies (24 atoms, 12 k-points, bands at 6 k-points, spin-polarised): 3.8 min on 32 vCPUs (Intel Xeon).", "HSE06 single point, 3 runs (spin-polarised, cell with vacuum): from 2.9 min (48 atoms, 2 k-points) to 5.8 min (24 atoms, 9 k-points) on 16 vCPUs (Intel Xeon), summing to 13 min.", "r²SCAN+rVV10 single point, out of memory (192 atoms, 12 k-points, spin-polarised, cell with vacuum): 17 s on 16 vCPUs (AMD EPYC).", "Together these used 69 vCPU-hours.", "These runs were for 6 cuts of its faces together."]}}